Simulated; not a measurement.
{"formula": "Am2ON", "space_group": "R-3m", "property": "plasma frequency and Fermi velocity", "method": {"name": "r²SCAN", "program": "The DFT code and BoltzTraP2 26.3.1", "known_error": "In our tests on 28 metals, its plasma frequencies missed the measured ones by 13% in the median and were mostly too high, most of all in the magnets Fe and FeSn, at 1.7 and 2.6 times the measured."}, "notes": ["BoltzTraP2 interpolated the bands from 290 irreducible k-points. The sums over the Fermi surface are at 300 K, without spin–orbit coupling. The plasma frequency is Drude's, unscreened. All electrons are taken to have one mean free path λ, which isn't calculated. Correlations that make electrons heavier are left out.", "In reality an actinide's 5f bands are much changed by spin–orbit coupling and by correlation, which are left out, so these figures are only a rough guide wherever those bands reach the Fermi level.", "These are the figures of the magnetic order that is given, and can change much with that order.", "The remaining notes are on the crystal's structure and ground state.", "Nearly all the compounds of Am from which the hull is built are copies of like elements' compounds, so a missing competing phase is likelier than usual.", "A partly filled 5f shell has several states in r²SCAN, and a calculation can end in one that is up to 0.1 eV per atom above the lowest, with another gap and another ranking of the magnetic orders. In our tests, r²SCAN's volumes for metals with moments on americium ran from 4 to 15% too large. In our tests against measurement, r²SCAN bound trivalent americium too weakly, by about 0.8 eV for each Am atom, and tetravalent by 0.4. So it can make americium divalent where it really isn't.", "The ground state's moments on americium are the spins alone, without the orbital moments that spin–orbit coupling brings. In trivalent americium, the usual kind, the orbital moment cancels the spin, so americium may really have no moment.", "DFT can miss strong correlation in the 5f bands of americium, so the real states at the Fermi level may be quite different.", "r²SCAN can give a metal moments that are too large, or that the real one lacks, and can choose the wrong order."], "caution": "The crystal's structure or ground state is in some doubt; see the notes after the results.", "structure": {"cell": {"a": 3.557, "c": 17.472}, "sites": [["Am", "6c", 0, 0, 0.2484], ["O", "3a", 0, 0, 0], ["N", "3b", 0, 0, 0.5]], "relaxed_in": "r²SCAN", "starting_structure": "a guess, made by putting other elements into another crystal's structure, with its cell estimated from like compounds, by learned potentials and a fit to DFT's volumes"}, "values": {"plasma_frequency_eV": 2.32, "rms_fermi_velocity_1e5_m_per_s": 2.34, "resistivity_times_mean_free_path_1e-16_ohm_m2": 22.0, "lowest_plasma_frequency_eV": 1.99, "highest_plasma_frequency_eV": 2.47, "resistivity_times_mean_free_path_along_best_axis_1e-16_ohm_m2": 19.3, "resistivity_times_mean_free_path_along_worst_axis_1e-16_ohm_m2": 30.5, "spin_polarisation_of_current_percent": 98}, "ground_state": {"method": "r²SCAN", "program": "dft", "energy_above_hull_meV_per_atom": 0, "magnetic_order": "ferromagnetic"}, "notes_on_the_results": {"notes": ["The plasma frequency is 2.47 eV in the ab plane and 1.99 along c, with a root mean square of 2.32.", "The resistivity times λ is 19.3 × 10⁻¹⁶ Ω m² in the ab plane and 30.5 along c, with a harmonic mean of 22.0.", "The mean plasma frequency is 2.31 eV for the majority spin and 0.21 eV for the minority spin, which add in squares. In these sums the two spins have 0.59 and 0.01 states per eV and atom, with root-mean-square velocities of 2.35 and 1.82 × 10⁵ m/s. With one relaxation time, the current's spin polarisation is 98%, in favour of the majority spin.", "The remaining notes are on the crystal's structure and ground state.", "Spin–orbit coupling takes the ground state's density of states at the Fermi level from 0.62 to 1.12 per eV per atom. So large a change may come from a sharp peak, and is then unreliable."]}, "run_times": {"this_property": ["r²SCAN single point with band energies, 3 runs (4 atoms, 4,000 k-points, spin-polarised): from 28 s (bands at 132 k-points) to 47 s (bands at 320 k-points) on 16 vCPUs (Intel Xeon), summing to 1.7 min.", "BoltzTraP2, band interpolation and Boltzmann transport, 2 runs (4 atoms, 11 bands): 7 s (132 irreducible k-points) and 7 s (290 irreducible k-points) on 4 vCPUs (Intel Xeon).", "Together these used 28 vCPU-minutes."]}}